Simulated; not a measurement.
{"formula": "Pb3V2O8", "space_group": "R-3m", "property": "band gap under pressure", "method": {"name": "r²SCAN, from cells of slightly less and more volume with the shape and atoms relaxed, at 0 K", "program": "dft", "known_error": "In our tests of r²SCAN on nine mostly stiff crystals without moments, the gap's dE/d ln V was on average 1.0 eV from the measured one and its dE/dP 7 meV per GPa, though a soft crystal's error per GPa can be many times that."}, "notes": ["The slopes leave out spin–orbit coupling, which can change them.", "The remaining notes are on the crystal's structure and ground state.", "A real form can lie above another if it is made at high pressure or temperature. DFT can also misrank two forms, as r²SCAN puts rutile above anatase, and hcp Co above bcc.", "In our tests on thirteen oxides of pentavalent V, the gap in r²SCAN was from 13% narrower than the measured one to 30% wider, and more often wider.", "With spin–orbit coupling a gap in r²SCAN is usually too narrow, so it needn't be nearer the real one than the gap without."], "caution": "Some of these results are doubtful; see the notes after them.", "values": {"gap_slope_with_pressure_meV_per_GPa": null, "gap_slope_with_log_volume_eV": null, "least_direct_gap_slope_with_log_volume_eV": -0.58, "hydrostatic_bulk_modulus_GPa": 88.1}, "structure": {"cell": {"a": 5.7, "c": 20.129}, "sites": [["Pb", "3a", 0, 0, 0], ["Pb", "6c", 0, 0, 0.2015], ["V", "6c", 0, 0, 0.4047], ["O", "6c", 0, 0, 0.3208], ["O", "18h", 0.1643, 0.8357, 0.5669]], "relaxed_in": "r²SCAN", "starting_structure": "a calculated one from the Materials Project"}, "ground_state": {"method": "r²SCAN", "program": "dft", "energy_above_hull_meV_per_atom": 22, "band_gap_eV": 3.35, "band_gap_with_spin_orbit_eV": 3.11, "magnetic_order": "none"}, "notes_on_the_results": {"notes": ["With 2% less and more volume (steps of 0.02 in ln V), and the shape and atoms relaxed, the pressure changes by +1.86 and −1.66 GPa, which is a bulk modulus of 88.1 GPa. Each 1% of volume changes a by 0.44% and c by 0.11%.", "The r²SCAN gap changes by −15 meV when squeezed and by +4 meV when stretched. Those make no single slope, as the bottom of the conduction bands moves to another k-point when stretched. The squeezed side alone gives a dE/d ln V of 0.75 eV and the stretched side 0.21, and neither counts as a result.", "The least direct gap changes by +11 meV when squeezed and by −12 meV when stretched, so its dE/d ln V is −0.58 eV and its dE/dP is 6.6 meV per GPa.", "Its elastic constants didn't settle whether the structure is mechanically stable, and these results are for it with its symmetry kept.", "A slope of under 1 eV in the volume is within the method's error, so even its sign is unsure.", "The remaining notes are on the crystal's structure and ground state.", "The crystal lies 22 meV per atom above another structure of this formula, one from the Materials Project in space group P2_1/c."]}, "run_times": {"this_property": ["r²SCAN relaxation in a fixed cell, 7 runs (13 atoms, 245 k-points): from 5 s (1 step) to 14 s (7 steps) on 16 vCPUs (AMD EPYC), summing to 74 s.", "r²SCAN single point with band energies, 3 runs (13 atoms, 4×4×4 k-mesh): from 11 s (bands at 28 k-points) to 11 s (bands at 29 k-points) on 4 vCPUs (Intel Xeon), summing to 33 s.", "Together these used 22 vCPU-minutes."]}}